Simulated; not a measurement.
{"property": "XPS core-level shifts at a defect", "host": "α-Al₂O₃", "formula": "Al2O3", "space_group": "R-3c", "defect": "Ca on a site of Al next to an interstitial H", "symbol": "Ca_Al–H_i(0)", "charge": 0, "series": ["Core-level shifts of Ca in α-Al₂O₃", "Core-level shifts of the host's atoms around a guest on a site of Al next to an interstitial H in α-Al₂O₃"], "method": "Every value is calculated by DFT, and not measured, in the plane-wave PAW program VASP 6.6.1. The cell has 190 sites, on a lattice from r²SCAN in our DFT code, with one mean-value k-point, a cutoff of 410 eV and the PAW files Al_GW, Ca_sv, H and O. The start is the lowest state of this charge in an earlier search of many sites, shapes and spins, in r²SCAN and HSE06. Its relaxation is in the meta-GGA r²SCAN, as a closed shell. That state's bonds, charges and core levels are used to choose at most three atoms, within 5.5 Å of the defect. On that structure, r²SCAN, the screened hybrid HSE06 and the GGA PBEsol give each one's binding energy as the difference of two total energies (ΔSCF), without and with a whole core hole. Its electron leaves the cell, the valence electrons relax, and the atoms and the other core electrons are held. The hole has no spin, and there is no spin–orbit coupling. Such an energy holds a constant of the PAW file, so only its shift is given, from a reference in the same supercell. Our own code aligns each cell with the perfect one by its far atoms' core levels, and takes out the potential of a charged defect's images, as Kumagai and Oba's point charges (Phys. Rev. B 89, 195205) in the crystal's calculated static permittivity. Bader charges are from critic2, with the smooth valence density summed in the whole density's basins, so they can differ from all-electron ones. The warm-ups start from neutral atoms' density, which in a charged cell draws a harmless warning from VASP's mixer (BRMIX).", "definitions": "A positive shift is to a higher binding energy. It's that between two peaks of one sample, with one Fermi level, in the limit of few defects. A defect that moves the Fermi level also moves all the peaks together, which isn't counted. A charged defect's own potential is counted, with no screening by free carriers or by a nearby defect of the other sign. The initial-state part is from the Kohn–Sham core level in the ground state, and the screening part is the rest, which is negative where the electrons screen the hole better than at the reference. The final state is the one that an SCF with a closed shell reached, and there are no satellites, widths or intensities. Few atoms lie beside a dilute defect, so a shift doesn't show that its peak could be seen. A small v is a vacancy.", "lab_check": "This method missed its lab check, whose mark was a mean miss of 25%. On 36 shifts of a host's atom with one or two known bonds changed, r²SCAN's mean miss was 0.63 eV, or 56% of the measured shifts' mean size (59% in HSE06 and 52% in PBEsol). Of the 34 that were measured at 0.3 eV or more, it gave 33 the right sign and 1 almost no shift, but it gave the smaller shift of Si–H in silicon the wrong sign. All are lines of O, C, Si, Ge or As, so no metal's line was checked, and none was measured at a lone defect in a bulk crystal. They are of the same bond at a surface, at an interface or in a film, where its strain, screening and charge differ. Our shift was too large in 13 of the 14 where our defect was charged (mostly O–H), and too small in 15 of the 22 where it was neutral. On 6 shifts between two forms of a guest, mostly in heavily doped or implanted samples, r²SCAN's mean miss was 2.55 eV (89%), with every sign right. Most of that miss is from two shifts in SiO₂ between forms of opposite charge, which it made about 2.5 times too large.", "known_error": "In our tests in r²SCAN, a cell about twice as large moved 35 shifts at 16 charged defects by a mean 0.02 eV (1.5% of their mean size) and at most 0.08, and 12 shifts at 6 neutral ones by a mean 0.04 eV (6%) and at most 0.15, at a deep defect in silicon. A cutoff of 600 eV with harder PAW files for the light elements moved 20 shifts by a mean 0.01 eV (0.7%). Like atoms' core levels in the perfect cells differ by up to 0.04 eV, and mostly by under 0.01, so a shift of under 0.1 eV means little. Searching 61 defects again, with three times the random moves, found a lower state at 7 of their 183 stable charges (4%).", "notes": ["H has no core level."], "lines": [{"line": "Ca 2p", "atom": "Ca2", "which": "the defect's own Ca", "neighbours_in_r²SCAN": "6 O at 2.07 to 2.37 Å", "Bader_charge_in_r²SCAN_e": 1.5, "against": "the line of Ca_Al(-1) in the same crystal", "shift_eV": {"r²SCAN": 0.69, "HSE06": 0.69, "PBEsol": 0.67}, "agreement_between_methods": "The three methods agree on the sign. They span 0.02 eV, or 3% of their mean size.", "parts_in_r²SCAN_eV": {"initial_state": 0.67, "screening": 0.02}, "alignment_and_images_included_in_r²SCAN_eV": 0.36, "reference_sites_in_r²SCAN": [{"neighbours": "6 O at 2.08 to 2.29 Å", "Bader_charge_e": 1.49}]}, {"line": "O 1s", "atom": "O3", "which": "an O that is bonded to H, and is on or near a site of its own, 1.0 Å from the nearest part of the defect", "neighbours_in_r²SCAN": "1 H at 0.98 Å, 3 Al at 1.91 to 2.14 Å and 1 Ca at 2.37 Å", "Bader_charge_in_r²SCAN_e": -1.54, "against": "the line of O in the perfect crystal", "shift_eV": {"r²SCAN": 1.95, "HSE06": 1.96, "PBEsol": 1.79}, "agreement_between_methods": "The three methods agree on the sign. They span 0.17 eV, or 9% of their mean size.", "parts_in_r²SCAN_eV": {"initial_state": 1.75, "screening": 0.2}, "alignment_and_images_included_in_r²SCAN_eV": 0.03, "reference_sites_in_r²SCAN": [{"neighbours": "4 Al at 1.86 to 1.97 Å", "Bader_charge_e": -1.67}]}, {"line": "O 1s", "atom": "O6", "which": "of the O at and around the defect, the one with the largest negative initial-state shift, which is on or near a site of its own, 2.1 Å from the nearest part of the defect", "neighbours_in_r²SCAN": "3 Al at 1.79 to 1.91 Å and 1 Ca at 2.07 Å", "Bader_charge_in_r²SCAN_e": -1.62, "against": "the line of O in the perfect crystal", "shift_eV": {"r²SCAN": -0.75, "HSE06": -0.73, "PBEsol": -0.7}, "agreement_between_methods": "The three methods agree on the sign. They span 0.05 eV, or 7% of their mean size.", "parts_in_r²SCAN_eV": {"initial_state": -0.84, "screening": 0.09}, "alignment_and_images_included_in_r²SCAN_eV": 0.03, "reference_sites_in_r²SCAN": [{"neighbours": "4 Al at 1.86 to 1.97 Å", "Bader_charge_e": -1.67}]}], "structure_in_r²SCAN": {"shape": "One H lies between the sites, with 1 O at 0.98 Å. One Ca lies on a 6-fold site of Al, with 6 O at 2.07 to 2.37 Å. Those two atoms are 3.15 Å apart.", "largest_force_eV_per_Å": 0.02, "triplet_above_the_closed_shell_at_this_structure_and_k_point_eV": 7.4, "nearest_and_most_shifted_atoms": {"columns": "atom, x, y and z (Å from the defect's middle), Bader charge (e), and initial-state shift (eV; Al 2p, Ca 2p and O 1s) from its own site in the perfect crystal, or for one of the defect's own atoms from its reference", "rows": ["H1 0.916 -0.334 -1.239 +0.66 –", "Ca2 -0.915 0.334 1.239 +1.50 +0.67", "O3 0.722 0.247 -0.468 -1.54 +1.75", "O4 -0.162 -1.083 -2.489 -1.66 +0.26", "O5 2.210 0.468 -2.528 -1.67 +0.19", "O6 -2.883 0.236 1.870 -1.62 -0.84", "O7 -0.034 2.114 1.857 -1.62 -0.76", "O8 0.204 -1.286 1.908 -1.62 -0.70", "Al9 -1.045 0.396 -1.671 +2.50 +0.14", "Al10 1.568 -1.139 0.638 +2.50 +0.10", "Al11 1.515 1.813 -1.231 +2.51 +0.29", "O12 -1.722 -0.932 -0.457 -1.64 -0.46", "O13 -1.644 1.707 -0.452 -1.64 -0.41", "Al14 1.475 -1.021 -3.405 +2.51 +0.09", "O15 0.753 -2.505 -0.335 -1.67 +0.09", "O16 3.132 -0.920 -0.327 -1.67 +0.10", "O17 -4.842 -1.073 1.808 -1.67 -0.34", "O18 -0.195 4.472 1.808 -1.67 -0.31"]}, "references": {"Ca_Al(-1)": "One Ca lies on a 6-fold site of Al, with 6 O at 2.08 to 2.29 Å."}, "primitive_cell_Å": ["-4.7596 0.0000 0.0000", "2.3798 -4.1219 0.0000", "-2.3798 1.3740 4.3321"], "supercell_matrix": [[-2, -3, -1], [0, 2, -1], [3, 0, -1]], "nearest_image_Å": 12.7}, "run_times": ["r²SCAN relaxation in VASP, with core levels and a triplet's single point, 2 runs (190 to 191 atoms): 769 to 1,236 s each on 16 vCPUs (Intel Xeon).", "r²SCAN relaxation of the perfect cell in VASP, with core levels and Bader charges (190 atoms): 284 s on 16 vCPUs (AMD EPYC).", "r²SCAN single point in VASP, and its Bader charges in critic2, 3 runs (190 to 191 atoms): 166 to 226 s each on 16 vCPUs (AMD EPYC, Intel Xeon).", "r²SCAN single points without a core hole and with each, in VASP, from a semilocal warm-up, 3 runs (190 to 191 atoms): 305 to 915 s each on 16 vCPUs (AMD EPYC, Intel Xeon).", "HSE06 single point without a core hole, in VASP, from a semilocal warm-up, 3 runs (190 to 191 atoms): 979 to 1,469 s each on 16 vCPUs (AMD EPYC).", "HSE06 single point with a core hole, in VASP, from a semilocal warm-up, 5 runs (190 to 191 atoms): 978 to 1,179 s each on 16 vCPUs (AMD EPYC, Intel Xeon).", "PBEsol single points without a core hole and with each, in VASP, from a semilocal warm-up, 3 runs (190 to 191 atoms): 247 to 379 s each on 16 vCPUs (AMD EPYC, Intel Xeon).", "PBEsol single point without a core hole, in VASP, from a semilocal warm-up (190 atoms): 63 s on 16 vCPUs (Intel Xeon)."]}